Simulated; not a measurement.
{"series": "A free film of a compound in the phase antipolar orthorhombic (Pbca) with (211) faces, 5 layers of cations thick, at its crystal's own lattice, with 4 × (O replaced by 2 F) on each face of the cell", "what_changes": "the compound", "about": "These values are gathered from the members' own records, and the series may have further members that aren't given here. A pair of members is compared in the methods that have both. The methods disagree on it if two put it in opposite orders, each by more than any stated margin, and it's otherwise too close to tell if one is within that margin. Signs are counted likewise. A percentage is null where the mean size is within the margin. Agreement between methods doesn't show that they're right.", "quantities": [{"quantity": "the mean surface energy of its two faces, against free HF and H2O at 0 K, in J/m²", "methods_and_checks": ["Single points, in VASP unless another code is named, on r²SCAN+rVV10 structures that the learned potential PET-MAD searched, at 0 K with static nuclei. One-shot HSE06 is HSE06's energy and levels on r²SCAN+rVV10's orbitals, without self-consistency. It hasn't been checked against measurements. A search with twice the effort, from another seed, found a lower form, by over 0.02 J/m², in 3 of 34 films with an ending or moved ions that keep their phase. The largest gain was 0.09 J/m², or 8% of their mean surface energy. The records give the forms so found, but a film with no such start may have missed as much."], "members": [{"member": "HfO2", "r²SCAN+rVV10": 0.0, "r²SCAN": -0.19, "PBEsol": -0.105, "LDA": -0.09, "one-shot HSE06": -0.149}, {"member": "ZrO2", "r²SCAN+rVV10": -0.119, "r²SCAN": -0.294, "PBEsol": -0.192, "LDA": -0.175, "one-shot HSE06": -0.233}, {"member": "Hf0.5Zr0.5O2", "r²SCAN+rVV10": -0.061, "r²SCAN": -0.243, "PBEsol": -0.15, "LDA": -0.134, "one-shot HSE06": -0.19}], "agreement": {"margin": 0.02, "all methods": {"on_each_member's_sign": {"agree": 2, "disagree": 0, "too_close_to_tell": 1}, "on_each_pair's_order": {"agree": 3, "disagree": 0}}, "r²SCAN against r²SCAN+rVV10": {"on_each_member's_sign": {"agree": 2, "disagree": 0, "too_close_to_tell": 1}, "on_each_pair's_order": {"agree": 3, "disagree": 0}, "mean_difference": -0.182, "mean_absolute_difference_as_percent_of_the_mean_size": 303.9, "mean_absolute_difference_in_changes_between_members_as_percent_of_their_mean_size": 12.6}, "PBEsol against r²SCAN+rVV10": {"on_each_member's_sign": {"agree": 2, "disagree": 0, "too_close_to_tell": 1}, "on_each_pair's_order": {"agree": 3, "disagree": 0}, "mean_difference": -0.089, "mean_absolute_difference_as_percent_of_the_mean_size": 148.3, "mean_absolute_difference_in_changes_between_members_as_percent_of_their_mean_size": 26.9}, "LDA against r²SCAN+rVV10": {"on_each_member's_sign": {"agree": 2, "disagree": 0, "too_close_to_tell": 1}, "on_each_pair's_order": {"agree": 3, "disagree": 0}, "mean_difference": -0.073, "mean_absolute_difference_as_percent_of_the_mean_size": 121.7, "mean_absolute_difference_in_changes_between_members_as_percent_of_their_mean_size": 28.6}, "one-shot HSE06 against r²SCAN+rVV10": {"on_each_member's_sign": {"agree": 2, "disagree": 0, "too_close_to_tell": 1}, "on_each_pair's_order": {"agree": 3, "disagree": 0}, "mean_difference": -0.131, "mean_absolute_difference_as_percent_of_the_mean_size": 217.8, "mean_absolute_difference_in_changes_between_members_as_percent_of_their_mean_size": 29.4}}}, {"quantity": "the film's energy over the compound's usual crystal, against free HF and H2O at 0 K, in meV per cation", "methods_and_checks": ["Single points, in VASP unless another code is named, on r²SCAN+rVV10 structures that the learned potential PET-MAD searched, at 0 K with static nuclei. One-shot HSE06 is HSE06's energy and levels on r²SCAN+rVV10's orbitals, without self-consistency. It hasn't been checked against measurements. A search with twice the effort, from another seed, found a lower form, by over 0.02 J/m², in 3 of 34 films with an ending or moved ions that keep their phase. The largest gain was 0.09 J/m², or 8% of their mean surface energy. The records give the forms so found, but a film with no such start may have missed as much."], "members": [{"member": "HfO2", "r²SCAN+rVV10": 24.1, "r²SCAN": -8.9, "PBEsol": 12.8, "LDA": 3.8, "one-shot HSE06": 15.2}, {"member": "ZrO2", "r²SCAN+rVV10": -12.7, "r²SCAN": -43.7, "PBEsol": -13.6, "LDA": -23.2, "one-shot HSE06": -11.7}, {"member": "Hf0.5Zr0.5O2", "r²SCAN+rVV10": 4.4, "r²SCAN": -27.6, "PBEsol": -1.3, "LDA": -10.9, "one-shot HSE06": 1.3}], "agreement": {"margin": 3.0, "all methods": {"on_each_member's_sign": {"agree": 1, "disagree": 2}, "on_each_pair's_order": {"agree": 3, "disagree": 0}}, "r²SCAN against r²SCAN+rVV10": {"on_each_member's_sign": {"agree": 1, "disagree": 2}, "on_each_pair's_order": {"agree": 3, "disagree": 0}, "mean_difference": -32.0, "mean_absolute_difference_as_percent_of_the_mean_size": 233.0, "mean_absolute_difference_in_changes_between_members_as_percent_of_their_mean_size": 5.4}, "PBEsol against r²SCAN+rVV10": {"on_each_member's_sign": {"agree": 2, "disagree": 0, "too_close_to_tell": 1}, "on_each_pair's_order": {"agree": 3, "disagree": 0}, "mean_difference": -5.97, "mean_absolute_difference_as_percent_of_the_mean_size": 43.4, "mean_absolute_difference_in_changes_between_members_as_percent_of_their_mean_size": 28.3}, "LDA against r²SCAN+rVV10": {"on_each_member's_sign": {"agree": 2, "disagree": 1}, "on_each_pair's_order": {"agree": 3, "disagree": 0}, "mean_difference": -15.4, "mean_absolute_difference_as_percent_of_the_mean_size": 111.9, "mean_absolute_difference_in_changes_between_members_as_percent_of_their_mean_size": 26.6}, "one-shot HSE06 against r²SCAN+rVV10": {"on_each_member's_sign": {"agree": 2, "disagree": 0, "too_close_to_tell": 1}, "on_each_pair's_order": {"agree": 3, "disagree": 0}, "mean_difference": -3.67, "mean_absolute_difference_as_percent_of_the_mean_size": 31.6, "mean_absolute_difference_in_changes_between_members_as_percent_of_their_mean_size": 26.9}}}, {"quantity": "the film's gap, in eV", "methods_and_checks": ["Single points, in VASP unless another code is named, on r²SCAN+rVV10 structures that the learned potential PET-MAD searched, at 0 K with static nuclei. One-shot HSE06 is HSE06's energy and levels on r²SCAN+rVV10's orbitals, without self-consistency. The crystals' ionisation energies in HSE06, one-shot or self-consistent, against 9 from photoemission on oxides and GaN: 7% off on average (our mark is 10%), and 3 are too large in size; the changes between them are 71% off (mark 50%), and 24 of 27 go the right way. This missed our marks. A search with twice the effort, from another seed, found a lower form, by over 0.02 J/m², in 3 of 34 films with an ending or moved ions that keep their phase. The largest gain was 0.09 J/m², or 8% of their mean surface energy. The records give the forms so found, but a film with no such start may have missed as much. One-shot gaps are wider than self-consistent ones by 10% in TiO2, 32% in CeO2, and within 5% of them in our other compounds that had both."], "members": [{"member": "HfO2", "r²SCAN+rVV10": 4.87, "one-shot HSE06": 6.13}, {"member": "ZrO2", "r²SCAN+rVV10": 4.38, "one-shot HSE06": 5.59}, {"member": "Hf0.5Zr0.5O2", "r²SCAN+rVV10": 4.48, "one-shot HSE06": 5.71}], "agreement": {"margin": 0.05, "one-shot HSE06 against r²SCAN+rVV10": {"on_each_member's_sign": {"agree": 3, "disagree": 0}, "on_each_pair's_order": {"agree": 3, "disagree": 0}, "mean_difference": 1.23, "mean_absolute_difference_as_percent_of_the_mean_size": 26.9, "mean_absolute_difference_in_changes_between_members_as_percent_of_their_mean_size": 10.2}}}, {"quantity": "the crystal's ionisation energy through the film's faces, as their mean, in eV", "methods_and_checks": ["Single points, in VASP unless another code is named, on r²SCAN+rVV10 structures that the learned potential PET-MAD searched, at 0 K with static nuclei. One-shot HSE06 is HSE06's energy and levels on r²SCAN+rVV10's orbitals, without self-consistency. The crystals' ionisation energies in HSE06, one-shot or self-consistent, against 9 from photoemission on oxides and GaN: 7% off on average (our mark is 10%), and 3 are too large in size; the changes between them are 71% off (mark 50%), and 24 of 27 go the right way. This missed our marks. A search with twice the effort, from another seed, found a lower form, by over 0.02 J/m², in 3 of 34 films with an ending or moved ions that keep their phase. The largest gain was 0.09 J/m², or 8% of their mean surface energy. The records give the forms so found, but a film with no such start may have missed as much. One-shot gaps are wider than self-consistent ones by 10% in TiO2, 32% in CeO2, and within 5% of them in our other compounds that had both."], "members": [{"member": "HfO2", "r²SCAN+rVV10": 8.37, "one-shot HSE06": 9.12}, {"member": "ZrO2", "r²SCAN+rVV10": 8.28, "one-shot HSE06": 9.03}, {"member": "Hf0.5Zr0.5O2", "r²SCAN+rVV10": 8.31, "one-shot HSE06": 9.06}], "agreement": {"margin": 0.05, "one-shot HSE06 against r²SCAN+rVV10": {"on_each_member's_sign": {"agree": 3, "disagree": 0}, "on_each_pair's_order": {"agree": 2, "disagree": 0, "too_close_to_tell": 1}, "mean_difference": 0.75, "mean_absolute_difference_as_percent_of_the_mean_size": 9.0, "mean_absolute_difference_in_changes_between_members_as_percent_of_their_mean_size": 0.0}}}, {"quantity": "the energy of the change from the bare film, against free HF and H2O at 0 K, in eV for each (O replaced by 2 F)", "methods_and_checks": ["Single points, in VASP unless another code is named, on r²SCAN+rVV10 structures that the learned potential PET-MAD searched, at 0 K with static nuclei. One-shot HSE06 is HSE06's energy and levels on r²SCAN+rVV10's orbitals, without self-consistency. It hasn't been checked against measurements. A search with twice the effort, from another seed, found a lower form, by over 0.02 J/m², in 3 of 34 films with an ending or moved ions that keep their phase. The largest gain was 0.09 J/m², or 8% of their mean surface energy. The records give the forms so found, but a film with no such start may have missed as much."], "members": [{"member": "HfO2", "r²SCAN+rVV10": -2.287, "r²SCAN": -2.187, "PBEsol": -1.959, "LDA": -2.287, "one-shot HSE06": -1.937}, {"member": "ZrO2", "r²SCAN+rVV10": -2.279, "r²SCAN": -2.184, "PBEsol": -1.968, "LDA": -2.286, "one-shot HSE06": -1.961}, {"member": "Hf0.5Zr0.5O2", "r²SCAN+rVV10": -2.28, "r²SCAN": -2.182, "PBEsol": -1.962, "LDA": -2.286, "one-shot HSE06": -1.946}], "agreement": {"margin": 0.03, "all methods": {"on_each_member's_sign": {"agree": 3, "disagree": 0}, "on_each_pair's_order": {"agree": 0, "disagree": 0, "too_close_to_tell": 3}}, "r²SCAN against r²SCAN+rVV10": {"on_each_member's_sign": {"agree": 3, "disagree": 0}, "on_each_pair's_order": {"agree": 0, "disagree": 0, "too_close_to_tell": 3}, "mean_difference": 0.0977, "mean_absolute_difference_as_percent_of_the_mean_size": 4.3, "mean_absolute_difference_in_changes_between_members_as_percent_of_their_mean_size": null}, "PBEsol against r²SCAN+rVV10": {"on_each_member's_sign": {"agree": 3, "disagree": 0}, "on_each_pair's_order": {"agree": 0, "disagree": 0, "too_close_to_tell": 3}, "mean_difference": 0.319, "mean_absolute_difference_as_percent_of_the_mean_size": 14.0, "mean_absolute_difference_in_changes_between_members_as_percent_of_their_mean_size": null}, "LDA against r²SCAN+rVV10": {"on_each_member's_sign": {"agree": 3, "disagree": 0}, "on_each_pair's_order": {"agree": 0, "disagree": 0, "too_close_to_tell": 3}, "mean_difference": -0.00433, "mean_absolute_difference_as_percent_of_the_mean_size": 0.2, "mean_absolute_difference_in_changes_between_members_as_percent_of_their_mean_size": null}, "one-shot HSE06 against r²SCAN+rVV10": {"on_each_member's_sign": {"agree": 3, "disagree": 0}, "on_each_pair's_order": {"agree": 0, "disagree": 0, "too_close_to_tell": 3}, "mean_difference": 0.334, "mean_absolute_difference_as_percent_of_the_mean_size": 14.6, "mean_absolute_difference_in_changes_between_members_as_percent_of_their_mean_size": null}}}, {"quantity": "the mean surface stress, in N/m", "methods_and_checks": ["Single points, in VASP unless another code is named, on r²SCAN+rVV10 structures that the learned potential PET-MAD searched, at 0 K with static nuclei. One-shot HSE06 is HSE06's energy and levels on r²SCAN+rVV10's orbitals, without self-consistency. It hasn't been checked against measurements. A search with twice the effort, from another seed, found a lower form, by over 0.02 J/m², in 3 of 34 films with an ending or moved ions that keep their phase. The largest gain was 0.09 J/m², or 8% of their mean surface energy. The records give the forms so found, but a film with no such start may have missed as much."], "members": [{"member": "HfO2", "r²SCAN+rVV10": 2.29}, {"member": "ZrO2", "r²SCAN+rVV10": 2.02}, {"member": "Hf0.5Zr0.5O2", "r²SCAN+rVV10": 2.13}]}]}